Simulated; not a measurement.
{"step": "Rh(acac)3* + H* → Rh(acac)2* + Hacac*", "covered_by": "H*, 12 in the cell, or 7.6 a nm²", "abbreviations": {"Hacac": "acetylacetone (enol), C5H8O2", "acac": "acetylacetonate, C5H7O2"}, "face": "Rh(111)", "about": "Part of a network of reactions for the thermal atomic layer deposition of Rh on itself. The slab was cut from the crystal at rev-vdW-DF2's lattice (a = 3.811 Å), and is 6.6 Å thick, with its lowest 50% of atoms held. In rev-vdW-DF2's tests of this slab with Cl, CO and an adatom, a finer k-mesh than the energies' moved an energy of adsorption by up to 0.01 eV (0.6%), a wider cell (where the site was the same) by 0.04 eV (2.1%), and more held layers by 0.06 eV (3.0%), where the percentages are of those energies' mean size. The clean slab has no moment in rev-vdW-DF2, but r²SCAN+rVV10 has a magnetic state that is 3 meV an atom lower, which isn't used.", "method": "Plane-wave PAW DFT in our DFT code. rev-vdW-DF2 made the structures and vibrations, from starts that learned potentials proposed, and r²SCAN+rVV10, optB88-vdW and RPBE are single points on those structures. optB88-vdW is close kin to rev-vdW-DF2, so their agreement shows little. RPBE has no dispersion, so it binds large fragments too weakly, to the slab and to each other. A star marks what is adsorbed. Energies are electronic, with no zero-point energy unless they say so. PET-MAD ran with D3 dispersion. The slab is Rh100, with its lowest 50 atoms held, in a cell of 1.57 nm² by 27.5 Å, with a dipole correction. Its k-mesh is 2×2 shifted for structures and 3×3 for energies, which are extrapolated from a Gaussian smearing of 0.2 eV. Each energy had a search for lower electronic states. rev-vdW-DF2's also tested for a magnet, and the other methods have spin only where it found one. In a bond or a structure the slab's atoms are marked (s) and the layer's (l), and z is from the slab's highest atom under the layer alone. Atoms count as bonded within 1.22 times the sum of their covalent radii plus 0.1 Å, and hollows of different stacking aren't told apart. Wavenumbers are with the slab held still, so by the reduced mass the stretch of a bond to one of its atoms is too low, by up to about half where that atom is much the lighter. The layer is held still too, so the stretch of a heavy atom's bond to one of its light atoms can be several times too low. The layer's copies are spectators, and whatever the equation names is added to them. Every structure has that same count, which stay whole on the slab but are arranged anew, and its energy is taken against the layer alone, as its own search arranged it, which needn't be the lowest way. What is added can squeeze the spectators into the rest of a small cell, which can cost more than on a wide face at this coverage. Only a metal atom that is added, bare or in a complex, may bond to spectators, and not if one of its ligands is their like. Any other bond to one counts as another species, and so as another step. Whether such a layer would form, or last at a process's temperature, isn't tested here. Each reactant and product is at its lowest found, in a cell of its own with the whole layer. But Rh(acac)3* was sought by landing the free molecule, so a lower form may lie behind a barrier. A path may pass through such a form, and the values still count from the given one.", "the_layer_alone_in_rev-vdW-DF2": {"copies_by_their_bonds": {"H to 3 Rh": 12}}, "search": "The learned potential PET-MAD began 64 scans, tried tops in 32 further arrangements of the spectators, and refined the lowest. DFT tried 2 of its lowest paths, and a lower one may exist. Moves between sites, of the spectators too, are taken to be faster than the step.", "known_errors": ["Against 15 barriers of small molecules on Ru, Rh, Ir and NiAl, derived from measurements (three are those of functionals that match molecular beams, one of them RPBE), the mean absolute error was 0.41 eV (46% of the mean size) in rev-vdW-DF2, 0.50 (55%) in r²SCAN+rVV10, 0.35 (39%) in optB88-vdW and 0.16 (18%) in RPBE. On average rev-vdW-DF2 put the 7 from the gas 0.56 eV (77%) too low, the 5 splittings on the surface 0.29 eV (31%) too low and the 3 recombinations 0.28 eV (22%) too high. In rev-vdW-DF2, 29 differences between them of over 0.2 eV (0.87 on average) were 58% off, and 86% had the right sign. So rev-vdW-DF2 missed our pass mark (0.2 eV and 25%, with differences under 50% off and 85% right in sign). RPBE met it. Trends between faces are barely tested. No measured case had a halogen, a precursor or a large ligand, or was on Mo or a silicide.", "In all 26 whole reactions that were checked against tabulated enthalpies (of metal halides, carbonyls and RuO₄), all four methods put the way from the gaseous precursor to the film too far uphill, by a mean 1.6 to 1.9 eV a molecule (47% to 57% of the mean size). Their spread doesn't show this error, and how it's shared among the steps is unknown.", "That check is of clean faces. Among spectators only two values were checked, water's binding among O on Ru and CO's barrier to burning among O on Rh (with 0.44 of a layer, against the measured 0.5), and the mean absolute error was 0.18 eV (20% of the mean size) in rev-vdW-DF2, 0.33 (37%) in r²SCAN+rVV10, 0.18 (21%) in optB88-vdW and 0.27 (30%) in RPBE. These are too few for a pass.", "A lower arrangement may exist. A fragment that is no step's reactant has seldom had such a start.", "Of 161 random states and tops on covered faces, a search twice as long from another seed found one lower by over 0.1 eV for 29 (18%), by 1.12 eV at most, and only a higher one for 25. It found one for 1 of the 2 that had none.", "In 14 random cases with no spin in the narrower cells, VASP's r²SCAN+rVV10 gave the saddles' heights over their two ends within 0.008 eV of this program's on average (1.0% of their mean size), and 0.04 eV at worst."], "outcome": "The top is a saddle that was converged on DFT's forces, with a negative curvature along its mode. DFT relaxations from its two sides gave the structures before and after it. Those could stop at 0.05 eV/Å, so either may be a shelf and no true minimum. It's the highest point of a path of several stages, not all of which DFT followed.", "top_above_the_reactants_eV": {"covered": {"rev-vdW-DF2": 1.93, "r²SCAN+rVV10": 2.31, "optB88-vdW": 1.85, "RPBE": 1.69, "range": "0.62 eV, 32% of their mean size (0.46 eV without RPBE)"}}, "rates": {"about": "By transition-state theory, at kT/h over the highest in free energy of the top and the two sides, with no tunnelling, diffusion or count of equivalent paths. Where two fragments meet, a constant is per site, and is to be multiplied by both coverages. The adsorbate's atoms vibrate harmonically on a rigid slab, with imaginary modes and those under 50 cm⁻¹ raised to that, which understates the entropy of what is loosely bound. They leave out the layer's own vibrations and the entropy of its arrangements. The products apart have no energy here, so no rise to them is counted.", "°C": [200, 300, 400], "forward": {"rev-vdW-DF2_zero_point_change_to_the_top_eV": -0.1, "rev-vdW-DF2_prefactor_over_the_top_at_300_°C_per_s": "3.0e+14", "log10_rate_constant_per_s": {"rev-vdW-DF2": [-5.2, -1.6, 0.9], "r²SCAN+rVV10": [-9.2, -5.0, -2.0], "optB88-vdW": [-4.3, -0.9, 1.5], "RPBE": [-2.6, 0.5, 2.7], "range": [6.6, 5.5, 4.7], "range_without_RPBE": [4.9, 4.1, 3.5]}}}, "in_rev-vdW-DF2": {"apart": {"Rh(acac)3*": "C to 1 Rh (×5); O to 1 Rh (×3)", "H*": "H to 3 Rh"}, "along_the_path": {"before": {"eV_against_the_top_on_the_structures_mesh": -0.98, "parting_Rh1–O43_Å": 2.27, "forming_O43–H44_Å": 2.68, "bonded": "C to 1 Rh (×5); O to 1 Rh (×2); O to 2 Rh; H to 3 Rh"}, "top": {"eV_against_the_top_on_the_structures_mesh": 0.0, "parting_Rh1–O43_Å": 3.0, "forming_O43–H44_Å": 1.34, "bonded": "C to 1 Rh (×4); O to 1 Rh (×3); H to 1 Rh"}, "after": {"eV_against_the_top_on_the_structures_mesh": -0.66, "parting_Rh1–O43_Å": 2.84, "forming_O43–H44_Å": 0.98, "bonded": "C to 1 Rh (×5); O to 1 Rh (×3)"}}, "at_the_top": {"bonds_to_the_slab_Å": {"C8–Rh(s)": [2.18], "C10–Rh(s)": [2.11], "O15–Rh(s)": [2.09], "O35–Rh(s)": [2.07], "C36–Rh(s)": [2.15], "C38–Rh(s)": [2.26], "O43–Rh(s)": [2.21], "H44–Rh(s)": [1.95]}, "own_bonds_Å": {"C2–C6": 1.5, "Rh1–O7": 2.01, "C6–O7": 1.26, "C6–C8": 1.46, "C8–C10": 1.5, "C10–C11": 1.52, "Rh1–O15": 2.0, "C10–O15": 1.4, "C16–C20": 1.51, "Rh1–O21": 1.99, "C20–O21": 1.29, "C20–C22": 1.4, "C22–C24": 1.41, "C24–C25": 1.51, "Rh1–O29": 1.98, "C24–O29": 1.28, "C30–C34": 1.5, "C34–O35": 1.26, "C34–C36": 1.45, "C36–C38": 1.45, "C38–C39": 1.51, "C38–O43": 1.36}, "bader_charge_e": -0.56, "bader_charges_e": {"Rh1": 1.01, "C2": 0.01, "C6": 0.81, "O7": -1.06, "C8": -0.12, "C10": 0.43, "C11": 0.02, "O15": -0.96, "C16": 0.02, "C20": 0.72, "O21": -1.07, "C22": -0.06, "C24": 0.74, "C25": 0.01, "O29": -1.06, "C30": 0.01, "C34": 0.82, "O35": -1.07, "C36": -0.09, "C38": 0.52, "C39": 0.01, "O43": -0.99}, "work_function_eV": {"the_layer_alone": 5.48, "with_it": 4.26}, "moment_of_the_cell_μB": 0.65, "wavenumbers_cm-1": "1330i 36 47 55 69 73 74 82 91 95 106 108 112 120 123 132 145 163 171 174 177 194 197 209 222 235 245 251 258 263 273 280 292 296 297 325 373 381 416 420 445 449 459 476 511 529 533 552 570 608 620 632 643 666 675 769 795 804 833 843 879 899 913 922 930 941 955 968 980 984 986 998 1001 1005 1007 1010 1012 1012 1063 1129 1152 1171 1182 1189 1249 1256 1319 1329 1335 1336 1340 1341 1348 1374 1382 1391 1400 1405 1408 1410 1411 1416 1422 1423 1424 1429 1441 1475 1496 1502 1521 2868 2880 2905 2930 2931 2933 2936 2948 2989 2995 2999 3000 3005 3012 3027 3033 3037 3044 3046 3048 3096", "to_the_nearest_spectators_Å": ["H9–H(l) 2.35", "H28–H(l) 2.38", "H12–H(l) 2.56"], "structure_Å": "Rh1 0.00 0.00 3.46; C2 -4.32 -0.03 3.43; H3 -5.07 0.70 3.09; H4 -4.40 -0.20 4.51; H5 -4.53 -0.98 2.92; C6 -2.92 0.41 3.09; O7 -1.99 -0.13 3.76; C8 -2.70 1.44 2.09; H9 -3.54 2.16 2.14; C10 -1.40 2.17 2.04; C11 -1.20 3.24 3.11; H12 -0.27 3.80 2.94; H13 -2.05 3.95 3.10; H14 -1.15 2.75 4.10; O15 -0.28 1.32 1.99; C16 1.14 -2.85 6.42; H17 2.12 -3.20 6.79; H18 0.59 -3.71 6.01; H19 0.55 -2.47 7.27; C20 1.28 -1.78 5.38; O21 0.16 -1.36 4.90; C22 2.55 -1.31 5.01; H23 3.40 -1.73 5.54; C24 2.83 -0.32 4.05; C25 4.26 0.10 3.83; H26 4.30 1.10 3.37; H27 4.82 0.11 4.78; H28 4.76 -0.61 3.15; O29 1.96 0.27 3.31; C30 -2.54 -3.52 3.69; H31 -2.52 -4.60 3.90; H32 -2.20 -2.97 4.59; H33 -3.57 -3.20 3.47; C34 -1.62 -3.16 2.57; O35 -1.81 -2.03 2.02; C36 -0.51 -4.03 2.26; H37 -0.61 -5.03 2.70; C38 0.88 -3.63 2.12; C39 1.91 -4.54 2.77; H40 1.62 -5.60 2.72; H41 2.91 -4.42 2.32; H42 2.00 -4.23 3.83; O43 1.28 -2.33 2.06; H44 2.45 -2.24 1.42; Rh(s) -2.88 0.60 0.09; Rh(s) -1.51 2.89 0.06; Rh(s) -0.17 0.60 0.04; Rh(s) -1.52 -1.75 -0.02; Rh(s) -0.11 -4.11 0.15; Rh(s) 1.14 -1.75 -0.06; Rh(s) 3.79 -1.81 0.08; H(l) -5.57 2.14 0.95; H(l) 3.84 -0.25 0.97; H(l) 1.20 4.48 0.96"}}, "notes": ["Some of the clean face's values are from a cell of another width.", "The clean face's top is no saddle."], "doubts": ["Some of these results are doubtful; see the notes after them."], "notes_on_the_results": {"doubts": ["The top has a moment, but r²SCAN+rVV10 would make the whole slab a magnet. So that method ran without spin, and its energy includes rev-vdW-DF2's change with spin, of -0.02 eV.", "The clean face's top has a moment, but r²SCAN+rVV10 would make the whole slab a magnet. So that method ran without spin, and its energy includes rev-vdW-DF2's change with spin, of -0.04 eV."]}, "run_times": ["a search for a fragment's layers with the learned potential PET-MAD (137 atoms): 1,607 s on 16 vCPUs (AMD EPYC).", "anneals by molecular dynamics, and relaxations with a learned potential, and not DFT (112 atoms): 58 s on one shared H100.", "relaxations with a learned potential, and not DFT (112 atoms): 1 s on one shared H100.", "rev-vdW-DF2 relaxation of a slab in our DFT code, 4 runs (112 atoms): 64 to 84 s each on 16 vCPUs (AMD EPYC).", "rev-vdW-DF2 single point on a slab in our DFT code, with a search for lower electronic states, 4 runs (112 to 156 atoms): 44 to 810 s each on 16 vCPUs (AMD EPYC).", "a search for a fragment's poses with the learned potential PET-MAD (143 atoms): 920 s on 16 vCPUs (AMD EPYC).", "a search for a step's saddles with the learned potential PET-MAD, 2 runs (144 to 156 atoms): 5,766 to 5,940 s each on 16 vCPUs (AMD EPYC).", "a search for a fragment's poses among spectators with the learned potential PET-MAD (155 atoms): 788 s on 16 vCPUs (AMD EPYC).", "rev-vdW-DF2 search for a saddle and its ends in our DFT code, with the learned potential PET-MAD choosing the steps (156 atoms): 4,223 s on 16 vCPUs (AMD EPYC).", "r²SCAN+rVV10 single point on a slab in our DFT code, with a search for lower electronic states, 2 runs (112 to 156 atoms): 355 to 685 s each on 16 vCPUs (AMD EPYC).", "optB88-vdW single point on a slab in our DFT code, with a search for lower electronic states (112 atoms): 88 s on 16 vCPUs (AMD EPYC).", "RPBE single point on a slab in our DFT code, with a search for lower electronic states (112 atoms): 94 s on 16 vCPUs (AMD EPYC).", "rev-vdW-DF2 single point on a slab in our DFT code, with a search for lower electronic states (156 atoms): 585 s on 32 vCPUs (AMD EPYC).", "optB88-vdW single point on a slab in our DFT code, with a search for lower electronic states (156 atoms): 602 s on 32 vCPUs (AMD EPYC).", "RPBE single point on a slab in our DFT code, with a search for lower electronic states (156 atoms): 480 s on 32 vCPUs (AMD EPYC).", "rev-vdW-DF2 force constants of an adsorbate by finite differences in our DFT code, 8 runs (156 atoms): 2,851 to 3,533 s each on 16 vCPUs (AMD EPYC)."]}